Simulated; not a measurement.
{"formula": "Ag3(NO3)2(SCN)", "space_group": "P-1", "property": "spin–orbit splittings at the band edges", "method": {"name": "r²SCAN with spin–orbit coupling", "program": "dft", "known_error": "In our tests on 11 semiconductors with no atom heavier than tellurium, r²SCAN's split-off energies were typically 5% under the measured ones (in Carrier and Wei, arXiv:cond-mat/0403409), while its gaps are usually too narrow, and its spin splittings have had only one test against measurement (Sakano et al., arXiv:1205.3005)."}, "notes": ["The bands, and so the gap, were made self-consistent with spin–orbit coupling, with no atom moved.", "The crystal has an inversion, which with time reversal keeps every level twofold, so no band's spins are split.", "Coordinates of k are in the reciprocal axes of the conventional cell.", "The remaining notes are on the crystal's structure and ground state.", "r²SCAN puts Cu's and Ag's filled d levels too high, so such a compound's gap is typically 0.8 to 1.5 eV too narrow, and can close."], "structure": {"cell": {"a": 6.287, "b": 7.959, "c": 8.075, "alpha": 105.9, "beta": 93.64, "gamma": 91.57}, "sites": [["Ag", "1a", 0, 0, 0], ["Ag", "1d", 0.5, 0, 0], ["Ag", "2i", 0.0471, 0.648, 0.3143], ["Ag", "2i", 0.4502, 0.2728, 0.6342], ["C", "2i", 0.2748, 0.6073, 0.9388], ["N", "2i", 0.1711, 0.942, 0.6335], ["N", "2i", 0.265, 0.4851, 0.8179], ["N", "2i", 0.316, 0.3178, 0.2837], ["S", "2i", 0.2808, 0.7786, 0.1089], ["O", "2i", 0.0731, 0.8006, 0.6202], ["O", "2i", 0.1924, 0.0582, 0.7772], ["O", "2i", 0.2502, 0.9736, 0.5062], ["O", "2i", 0.2423, 0.3009, 0.1332], ["O", "2i", 0.2793, 0.4499, 0.4044], ["O", "2i", 0.4299, 0.2026, 0.3189]], "relaxed_in": "r²SCAN", "starting_structure": "a measured one from the Crystallography Open Database"}, "values": {"r²SCAN_gap_without_the_coupling_eV": 2.31, "r²SCAN_gap_with_the_coupling_eV": 2.28, "valence_top_at": "Γ", "conduction_bottom_at": "zone-boundary point k = (0.5, 0, 0)", "valence_spin_splitting_meV": 0, "valence_spin_splitting_coefficient_α_eV_Å": 0, "conduction_spin_splitting_meV": 0, "conduction_spin_splitting_coefficient_α_eV_Å": 0}, "ground_state": {"method": "r²SCAN", "program": "dft", "energy_above_hull_meV_per_atom": 654, "magnetic_order": "none"}, "notes_on_the_results": {"notes": ["Without the coupling, neither edge is a threefold level that lies clear of the other bands, so no split-off energy is given."]}, "run_times": {"this_property": ["r²SCAN+SOC single point with band energies (28 atoms, 24 k-points, with a search for the band edges over many further k-points): 25 s on 16 vCPUs (AMD EPYC)."]}}